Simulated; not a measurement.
{"formula": "BiVO2(SeO3)2", "space_group": "P2_1/c", "property": "relaxed structure and ground state", "method": {"name": "LAK", "program": "VASP 6.6.1", "in_general": "The crystal is relaxed with density functional theory in VASP, a plane-wave PAW code, using LAK, a meta-GGA functional, with spin. DFT starts from a learned potential's guess (PET-MAD or PET-OMat) where that lies near the starting structure, and from the starting structure too where the guess goes far. A few collinear magnetic orders are tried wherever a moment survives, and the relaxation keeps the starting symmetry unless such an order lowers it. All this is at 0 K, for perfectly ordered crystals, without zero-point energy, spin–orbit coupling, a Hubbard U or long-range dispersion forces. VASP gives the energies, forces and stresses, and our own optimiser moves the atoms and the cell, with the stress corrected for the finite cutoff.", "caveats": ["Spin–orbit coupling, which is left out, may narrow this gap. In our tests on 266 insulators with bismuth, pooled over methods from PBE and r²SCAN to hybrids and G₀W₀, it took 0.45 eV off the gap in the median, and up to 1.7."]}, "structure": {"cell": {"a": 6.904, "b": 7.181, "c": 27.615, "beta": 90.24}, "sites": [["Bi", "4e", 0.072, 0.2333, 0.2892], ["Bi", "4e", 0.386, 0.7299, 0.319], ["V", "4e", 0.3679, 0.0382, 0.5567], ["V", "4e", 0.3924, 0.5212, 0.5585], ["Se", "4e", 0.0203, 0.2506, 0.4253], ["Se", "4e", 0.109, 0.2333, 0.1686], ["Se", "4e", 0.2121, 0.7488, 0.9558], ["Se", "4e", 0.4575, 0.7346, 0.1822], ["O", "4e", 0.0138, 0.5917, 0.8024], ["O", "4e", 0.0275, 0.565, 0.3034], ["O", "4e", 0.0405, 0.7396, 0.1341], ["O", "4e", 0.1057, 0.5633, 0.0521], ["O", "4e", 0.1108, 0.5586, 0.5555], ["O", "4e", 0.2043, 0.7443, 0.3957], ["O", "4e", 0.3047, 0.2489, 0.0377], ["O", "4e", 0.3045, 0.2234, 0.2074], ["O", "4e", 0.3089, 0.7319, 0.2315], ["O", "4e", 0.3634, 0.5617, 0.4705], ["O", "4e", 0.3654, 0.5585, 0.9675], ["O", "4e", 0.3736, 0.0635, 0.3055], ["O", "4e", 0.3742, 0.0953, 0.8035], ["O", "4e", 0.4048, 0.0681, 0.6143], ["O", "4e", 0.4269, 0.0421, 0.1148], ["O", "4e", 0.4365, 0.7501, 0.5582]], "relaxed_in": "LAK", "starting_structure": "a measured one from the Crystallography Open Database", "before_relaxation": {"space_group": "P2_1/c", "cell": {"a": 6.782, "b": 7.176, "c": 27.047, "beta": 90.3}, "sites": [["Bi", "4e", 0.0743, 0.2338, 0.289], ["Bi", "4e", 0.3823, 0.7316, 0.3182], ["V", "4e", 0.3599, 0.0396, 0.5529], ["V", "4e", 0.387, 0.5223, 0.5569], ["Se", "4e", 0.0298, 0.249, 0.4252], ["Se", "4e", 0.1079, 0.2353, 0.1683], ["Se", "4e", 0.2087, 0.7496, 0.9566], ["Se", "4e", 0.4562, 0.7366, 0.1801], ["O", "4e", 0.0179, 0.5936, 0.8022], ["O", "4e", 0.0274, 0.5639, 0.3044], ["O", "4e", 0.0385, 0.7354, 0.1347], ["O", "4e", 0.0947, 0.5642, 0.0505], ["O", "4e", 0.1004, 0.5615, 0.5552], ["O", "4e", 0.209, 0.747, 0.3954], ["O", "4e", 0.2946, 0.2479, 0.0342], ["O", "4e", 0.3042, 0.2288, 0.2076], ["O", "4e", 0.3075, 0.7336, 0.2304], ["O", "4e", 0.3613, 0.5626, 0.4719], ["O", "4e", 0.3646, 0.5622, 0.9705], ["O", "4e", 0.3732, 0.0655, 0.3074], ["O", "4e", 0.3741, 0.0946, 0.8054], ["O", "4e", 0.3984, 0.0696, 0.612], ["O", "4e", 0.4186, 0.0487, 0.114], ["O", "4e", 0.4385, 0.7485, 0.5601]]}}, "values": {"volume_Å3_per_atom": 14.26, "density_g_per_cm3": 5.3, "formation_energy_eV_per_atom": -1.473, "band_gap_eV": 2.7, "least_direct_gap_eV": 2.84, "magnetic_order": "none"}, "measured": ["The calculation began from the structure of COD 4315916 (Li et al., Inorganic Chemistry, 2010, doi:10.1021/ic100462r)."], "notes_on_the_results": {"notes": ["Relaxed BiVO₂(SeO₃)₂: space group P2_1/c, 96 atoms in the primitive cell, 14.26 Å³ per atom, 5.30 g/cm³", "Neighbours: Bi1 and Bi2 have 9 O at 2.26 to 2.91 Å. V1 has 5 O (2 at 1.63 to 1.67 and 3 at 1.96 to 2.12 Å, the nearest two 103° apart) [VO₅ square pyramid; 1 more O at 2.56 Å]. V2 has 6 O (2 at 1.63 to 1.67, 3 at 1.96 to 2.11 and 1 at 2.46 Å, the nearest two 105° apart) [VO₆ octahedron, uneven bonds, angles 72 to 105°]. Se1, Se2, Se3 and Se4 have 3 O at 1.66 to 1.76 Å [SeO₃ trigonal pyramid]. O1 and O2 have 1 Se at 1.72 Å and 3 Bi (1 at 2.40 to 2.43 and 2 at 2.78 to 2.91 Å). O3 and O6 have 1 Se at 1.66 to 1.69 Å and 1 Bi at 2.26 to 2.47 Å (Se–O–Bi 145 to 148°). O4, O5 and O11 have 1 Se at 1.72 to 1.76 Å and 1 V at 1.96 to 1.97 Å (Se–O–V 124 to 137°). O7 and O16 have 2 V (1 at 1.67 and 1 at 2.11 to 2.12 Å) (133 to 157° apart). O8 has 1 Se at 1.72 Å and 2 Bi at 2.26 and 2.78 Å. O9, O12 and O13 have 1 Se at 1.71 to 1.73 Å and 2 Bi at 2.38 to 2.69 Å. O10 has 1 Se at 1.76 Å and 2 V at 1.96 and 2.46 Å. O14 and O15 have 1 V at 1.63 Å and 1 Bi at 2.61 to 2.75 Å (V–O–Bi 144 to 152°). The shortest V–V distance is 3.47 Å.", "The strongest bonds, judged by their lengths, form a three-dimensional network, which would be layers without the V–O bonds of 2.46 Å or more.", "DFT ends in this structure both from the starting structure and from a learned potential's guess.", "Formation energy: −1.473 eV per atom, from rhombohedral Bi (space group R-3m), bcc V (space group Im-3m, antiferromagnetic in LAK, unlike the real metal), trigonal Se (space group P3_121) and O₂ molecules.", "Magnetism: no moments survive from a start with parallel spins.", "Band gap (LAK): 2.70 eV, indirect, from a point near k = (0.5, 0.44, −0.17) to Γ. The least direct gap is 2.84 eV, at the zone-boundary point k = (0.5, 0, 0). Spin–orbit coupling, which is left out, may narrow this gap. In our tests on 266 insulators with bismuth, pooled over methods from PBE and r²SCAN to hybrids and G₀W₀, it took 0.45 eV off the gap in the median, and up to 1.7. Here k is in the reciprocal axes of the conventional cell."]}, "run_times": {"this_calculation": ["The learned potential PET-OMat, first guess at the structure, which DFT may not use (96 atoms): 28 s on 4 vCPUs (Intel Xeon).", "VASP, LAK single point, 3 runs (96 atoms): from 72 min (9 k-points, spin-polarised, light settings) to 82 min (18 k-points) on 16 vCPUs (AMD EPYC), summing to 3.9 h.", "The learned potential PET-OMat, finite-difference Hessian to precondition DFT's relaxation, 2 runs (96 atoms): 53 to 59 s each on 4 vCPUs (AMD EPYC).", "VASP, LAK relaxation, 2 runs (96 atoms, 9 k-points, 9 steps): 2.2 to 2.3 h each on 32 vCPUs (AMD EPYC).", "VASP, LAK single point with band energies (96 atoms, 12 k-points, bands at 81 k-points): 3.9 h on 32 vCPUs (AMD EPYC).", "Together these used 329 vCPU-hours."]}}